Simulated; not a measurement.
{"step": "cyclo[C(CH(CH3)2)CH(O)CHC(CH3)CHCH]* → cyclo[C(CH(CH3)2)CH(O)CHC(CH2)CHCH]* + H*", "face": "Ru(0001)", "about": "Part of a network of reactions for the thermal atomic layer deposition of Ru on itself. The slab was cut from the crystal at rev-vdW-DF2's lattice (a = 2.711, c = 4.276 Å), and is 6.4 Å thick, with its lowest 50% of atoms held. In rev-vdW-DF2's tests of this slab with Cl, CO and an adatom, a finer k-mesh than the energies' moved an energy of adsorption by up to 0.01 eV (0.5%), a wider cell (where the site was the same) by 0.01 eV (0.6%), and more held layers by 0.07 eV (3.3%), where the percentages are of those energies' mean size.", "method": "Plane-wave PAW DFT in our DFT code. rev-vdW-DF2 made the structures and vibrations, from starts that learned potentials proposed, and r²SCAN+rVV10, optB88-vdW and RPBE are single points on those structures. optB88-vdW is close kin to rev-vdW-DF2, so their agreement shows little, and RPBE has no dispersion, so it binds large fragments too weakly. A star marks what is adsorbed. Each fragment is alone in its cell on a clean face, where a film that grows is crowded and rough. Energies are electronic, with no zero-point energy unless they say so. The slab is Ru100, with its lowest 50 atoms held, in a cell of 1.59 nm² by 25 Å, with a dipole correction. Its k-mesh is 2×2 shifted for structures and 3×3 shifted for energies, which are extrapolated from a Gaussian smearing of 0.2 eV. Each energy had a search for lower electronic states. rev-vdW-DF2's also tested for a magnet, and the other methods have spin only where it found one. Wavenumbers are with the slab held still, so by the reduced mass the stretch of a bond to one of its atoms is too low, by up to about half where that atom is much the lighter. Reactants and products are each at their lowest found, and apart, from runs that aren't among those timed here. Atoms count as bonded within 1.22 times the sum of their covalent radii plus 0.1 Å, and hollows of different stacking aren't told apart.", "search": "The learned potential PET-MAD began 18 scans and 40 guesses with the bonds half made, and refined the lowest, which it also tried at 24 other places. Another learned potential climbed from 32 copies of the lowest tops. DFT tried 2 of the lowest paths, and a lower one may exist. Moves between sites and conformers are taken to be faster than the step. One calculator jumped between all these structures, which is the likely cause of any warning on its trajectory's energy.", "known_errors": ["Against 15 barriers of small molecules on Ru, Rh, Ir and NiAl, derived from measurements (three are those of functionals that match molecular beams, one of them RPBE), the mean absolute error was 0.41 eV (46% of the mean size) in rev-vdW-DF2, 0.50 (55%) in r²SCAN+rVV10, 0.35 (39%) in optB88-vdW and 0.16 (18%) in RPBE. On average rev-vdW-DF2 put the 7 from the gas 0.56 eV (77%) too low, the 5 splittings on the surface 0.29 eV (31%) too low and the 3 recombinations 0.28 eV (22%) too high. In rev-vdW-DF2, 29 differences between them of over 0.2 eV (0.87 on average) were 58% off, and 86% had the right sign. So rev-vdW-DF2 missed our pass mark (0.2 eV and 25%, with differences under 50% off and 85% right in sign). RPBE met it. Trends between faces are barely tested. No measured case had a halogen, a precursor or a large ligand, or was on Mo or a silicide.", "A random 162 steps were searched again on PET-MAD alone, about three times as hard and from another seed. In rev-vdW-DF2 its top was over 0.1 eV lower (about 14% of a typical barrier) in 24, and that much higher in 11. Only 10 of the lower ones were converged saddles that lead to the products, and those were at most 0.5 eV lower.", "As a test of the program alone, VASP made r²SCAN+rVV10 single points on the same structures for 1099 steps of smaller fragments without spin. Its barriers differed from our DFT code's by a mean 0.004 eV (0.6% of their mean size), and by at most 0.03."], "outcome": "The top is a saddle that was converged on DFT's forces, with a negative curvature along its mode. DFT relaxations from its two sides gave the structures before and after it. Those could stop at 0.05 eV/Å, so either may be a shelf and no true minimum.", "top_above_the_reactants_eV": {"rev-vdW-DF2": 0.18, "r²SCAN+rVV10": 0.19, "optB88-vdW": 0.25, "RPBE": 0.24, "range": "0.07 eV, 33% of their mean size (0.07 eV without RPBE)"}, "reaction_energy_eV": {"rev-vdW-DF2": -0.63, "r²SCAN+rVV10": -0.68, "optB88-vdW": -0.58, "RPBE": -0.54, "range": "0.14 eV, 23% of their mean size (0.10 eV without RPBE)", "signs": "agree"}, "rates": {"about": "By transition-state theory, at kT/h over the highest in free energy of the top and the two sides, with no tunnelling, diffusion or count of equivalent paths. Where two fragments meet, a constant is per site, and is to be multiplied by both coverages. The adsorbate's atoms vibrate harmonically on a rigid slab, with imaginary modes and those under 50 cm⁻¹ raised to that, which understates the entropy of what is loosely bound.", "°C": [200, 300, 400], "forward": {"rev-vdW-DF2_zero_point_change_to_the_top_eV": -0.12, "rev-vdW-DF2_prefactor_over_the_top_at_300_°C_per_s": "7.4e+12", "log10_rate_constant_per_s": {"rev-vdW-DF2": [12.1, 12.3, 12.4], "r²SCAN+rVV10": [12.0, 12.2, 12.4], "optB88-vdW": [11.4, 11.7, 11.9], "RPBE": [11.5, 11.8, 12.0], "range": [0.7, 0.6, 0.5], "range_without_RPBE": [0.7, 0.6, 0.5]}}, "backward": {"rev-vdW-DF2_zero_point_change_to_the_top_eV": -0.01, "rev-vdW-DF2_prefactor_over_the_top_at_300_°C_per_s": "2.1e+13", "log10_rate_constant_per_s": {"rev-vdW-DF2": [4.7, 6.2, 7.3], "r²SCAN+rVV10": [4.1, 5.7, 6.9], "optB88-vdW": [4.5, 6.1, 7.3], "RPBE": [5.1, 6.6, 7.6], "range": [1.0, 0.9, 0.7], "range_without_RPBE": [0.6, 0.5, 0.4]}}}, "in_rev-vdW-DF2": {"apart": {"cyclo[C(CH(CH3)2)CH(O)CHC(CH3)CHCH]*": "H to 1 Ru; C to 1 Ru (×5); O to 1 Ru", "cyclo[C(CH(CH3)2)CH(O)CHC(CH2)CHCH]*": "C to 1 Ru (×5); O to 1 Ru", "H*": "H to 3 Ru"}, "along_the_path": {"before": {"eV_against_the_top_on_the_structures_mesh": -0.16, "parting_C1–H2_Å": 1.15, "bonded": "H to 1 Ru; C to 1 Ru (×4); O to 1 Ru"}, "top": {"eV_against_the_top_on_the_structures_mesh": 0.0, "parting_C1–H2_Å": 1.44, "bonded": "C to 1 Ru (×5); H to 1 Ru; O to 1 Ru"}, "after": {"eV_against_the_top_on_the_structures_mesh": -0.65, "parting_C1–H2_Å": 2.4, "bonded": "C to 1 Ru (×5); H to 3 Ru; O to 1 Ru"}}, "at_the_top": {"bonds_to_the_slab_Å": {"C1–Ru(s)": [2.31], "H2–Ru(s)": [1.69], "C6–Ru(s)": [2.13], "C8–Ru(s)": [2.4], "C10–Ru(s)": [2.17], "O23–Ru(s)": [1.97], "C24–Ru(s)": [2.14]}, "own_bonds_Å": {"C1–C5": 1.48, "C5–C6": 1.45, "C6–C8": 1.45, "C8–C10": 1.45, "C10–C11": 1.54, "C11–C13": 1.54, "C11–C17": 1.52, "C10–C21": 1.53, "C21–O23": 1.42, "C5–C24": 1.45, "C21–C24": 1.53}, "bader_charge_e": -0.86, "bader_charges_e": {"C1": -0.12, "C5": -0.06, "C6": -0.12, "C8": -0.14, "C10": -0.11, "C11": 0.07, "C13": 0.02, "C17": 0.03, "C21": 0.53, "O23": -0.95, "C24": -0.14}, "work_function_eV": {"clean": 5.29, "with_it": 4.41}, "d_band_centre_of_the_bonded_atoms_when_clean_eV": -1.46, "largest_move_of_a_slab_atom_Å": 0.1, "wavenumbers_cm-1": "846i 70 75 116 120 144 166 190 208 218 243 302 317 341 349 400 418 435 451 472 504 523 576 604 632 693 765 774 829 848 852 880 894 915 931 946 968 1011 1039 1069 1091 1101 1116 1140 1152 1202 1224 1251 1255 1265 1292 1326 1338 1349 1366 1370 1382 1407 1410 1440 1445 1798 2683 2733 2786 2889 2940 2966 2969 2979 3002 3013 3023 3036 3039", "structure_Å": "C1 0.00 0.00 2.39; H2 0.14 -1.14 1.53; H3 -0.93 -0.32 2.87; H4 0.88 -0.34 2.96; C5 0.04 1.45 2.12; C6 -1.21 2.20 2.11; H7 -2.08 1.75 2.59; C8 -1.14 3.65 2.04; H9 -2.08 4.17 2.27; C10 0.07 4.42 2.21; C11 -0.14 5.75 2.96; H12 -0.95 6.29 2.42; C13 -0.64 5.50 4.40; H14 -1.57 4.92 4.40; H15 0.12 4.95 4.99; H16 -0.83 6.46 4.90; C17 1.09 6.65 3.01; H18 1.56 6.86 2.02; H19 0.83 7.64 3.43; H20 1.91 6.21 3.59; C21 1.35 3.64 2.56; H22 1.49 3.67 3.67; O23 2.51 4.26 2.03; C24 1.29 2.18 2.12; H25 2.15 1.61 2.51; Ru(s) -0.06 -0.26 0.10; Ru(s) -1.45 2.10 -0.01; Ru(s) -0.09 4.48 0.05; Ru(s) 2.62 4.44 0.06; Ru(s) 1.31 2.10 -0.02"}}, "notes": ["Whatever has over nine atoms other than H is in a wider cell than the rest. Each energy is taken against its own cell's clean slab."], "run_times": ["a search for a fragment's poses with the learned potential PET-MAD (125 atoms): 1,096 s on 16 vCPUs (AMD EPYC).", "a search for a step's saddles with the learned potential PET-MAD (125 atoms): 1,262 s on 16 vCPUs (AMD EPYC).", "rev-vdW-DF2 search for a saddle and its ends in our DFT code, with the learned potential PET-MAD choosing the steps (125 atoms): 1,409 s on 16 vCPUs (AMD EPYC).", "rev-vdW-DF2 relaxation of a slab in our DFT code (100 atoms): 82 s on 16 vCPUs (AMD EPYC).", "rev-vdW-DF2 single point on a slab in our DFT code, with a search for lower electronic states, 3 runs (100 to 125 atoms): 47 to 1,130 s each on 16 vCPUs (AMD EPYC).", "r²SCAN+rVV10 single point on a slab in our DFT code, with a search for lower electronic states, 2 runs (100 to 125 atoms): 266 to 448 s each on 16 vCPUs (AMD EPYC).", "optB88-vdW single point on a slab in our DFT code, with a search for lower electronic states, 2 runs (100 to 125 atoms): 78 to 209 s each on 16 vCPUs (AMD EPYC).", "RPBE single point on a slab in our DFT code, with a search for lower electronic states, 2 runs (100 to 125 atoms): 54 to 139 s each on 16 vCPUs (AMD EPYC).", "searches for saddles and their ends with a learned potential, and not DFT (125 atoms): 22 s on one shared H100.", "rev-vdW-DF2 force constants of an adsorbate by finite differences in our DFT code, 5 runs (125 atoms): 1,464 to 1,791 s each on 16 vCPUs (AMD EPYC)."]}